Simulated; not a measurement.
{"formula": "SrCu2GeSe4", "space_group": "Ama2", "property": "point defect", "of": {"defect": "Sb on Ge's site"}, "method": {"name": "HSE06 supercell at one k-point, with the atoms held where r²SCAN left them after a search in PBEsol, and corrected for its size", "program": "VASP 6.6.1, with our DFT code for the band gap and the permittivities, and pydefect 0.10.1 for the correction"}, "notes": ["Charges from +1 to −3 were calculated, in a supercell of 48 atoms whose images lie 10.8 Å apart. There, at one mean-value k-point, away from Γ, VASP relaxed 19 defect structures with PBEsol, and then, with r²SCAN, the best at each charge that the defect held. A relaxation stops, often at its first step in the second functional, once it is predicted to gain under 4 meV more in the first or 8 meV in the second, and that gain is counted. One that runs out of steps may have up to 50 meV left. The size correction (after Kumagai and Oba) uses a static permittivity of 11.5 to 12.7 by axis.", "Only the nearest neighbours are listed, so longer bonds may be left out.", "The remaining notes are on the crystal's structure and ground state.", "r²SCAN puts Cu's and Ag's filled d levels too high, so such a compound's gap is typically 0.6 to 1.1 eV too narrow, and can close."], "values": {"host_band_gap_eV": 1.7, "stable_charges": [1, 0, -1], "transition_levels": [{"charges": "+1/0", "above_valence_band_eV": 0.77, "below_conduction_band_eV": 0.93}, {"charges": "0/-1", "above_valence_band_eV": 1.18, "below_conduction_band_eV": 0.52}]}, "structure": {"cell": {"a": 10.763, "b": 10.816, "c": 6.57}, "sites": [["Sr", "4a", 0, 0, 0], ["Cu", "8c", 0.1301, 0.2189, 0.4054], ["Ge", "4b", 0.25, 0.3536, 0.903], ["Se", "4b", 0.25, 0.0522, 0.2451], ["Se", "4b", 0.25, 0.3934, 0.2587], ["Se", "8c", 0.0765, 0.2471, 0.7589]], "relaxed_in": "r²SCAN", "starting_structure": "a calculated one from the Materials Project"}, "ground_state": {"method": "r²SCAN", "program": "our DFT code", "energy_above_hull_meV_per_atom": 12, "magnetic_order": "none"}, "notes_on_the_results": {"notes": ["VASP then ran HSE06 on four of the defect's structures and on the perfect cell, with the atoms held. Those are the states that were stable in r²SCAN or might become so, and the hybrid hasn't tested any other charge. The valence-band top is the perfect cell's highest level, moved by r²SCAN's step from its k-point to the true top, and the gap of 1.7 eV is HSE06's by our DFT code.", "As the Fermi level rises through the gap, the defect's charge goes from +1 to 0, then −1. (+1/0) lies 0.77 eV above the valence-band top and 0.93 eV below the conduction-band bottom. (0/−1) lies 1.18 eV above the valence-band top and 0.52 eV below the conduction-band bottom.", "Counting from the valence-band top, the study from r²SCAN's energies, in the same gap, has (+1/0) at 0.74 eV; (0/−1) at 1.15 eV.", "At a charge of +1, it has 4 Se at 2.56 Å, where Ge had 4 Se at 2.39 Å. At a charge of 0, with one unpaired electron and 62% of the atoms' spin on three Se, it has 4 Se at 2.62 to 2.67 Å, where Ge had 4 Se at 2.39 Å, and lies 0.3 Å off the site. At a charge of −1, it has 5 Se at 2.70 to 3.27 Å, where Ge had 4 Se at 2.39 Å, and lies 0.6 Å off the site."], "on_the_method": {"known_error": "Twenty donors' levels were 0.13 eV from measured ones on average, but the eight deeper than 0.1 eV were 0.3 off and the worst 1.2."}}, "run_times": {"this_property": ["Our DFT code, r²SCAN single point (16 atoms, 32 k-points): 11 s on 4 vCPUs (Intel Xeon 6975P-C).", "Our DFT code, HSE06 single point with band energies (16 atoms, 63 k-points, bands at 3 k-points): 6.8 min on 16 vCPUs (Intel Xeon).", "Our DFT code, r²SCAN single point with band energies (16 atoms, 63 k-points, bands at 4 k-points): 29 s on 4 vCPUs (Intel Xeon).", "Our DFT code, r²SCAN DFPT Γ-point phonons, permittivity and Born charges with their ground state (16 atoms, 75 k-points, 320-point k-mesh for the density and further k-points of its own for the field's response): 8.2 min on 16 vCPUs (AMD EPYC).", "pydefect, finite-size charge corrections, 23 runs: 2 to 3 s each on 4 vCPUs, summing to 58 s.", "Its runs, timed or not, include those on the perfect crystal, and the semilocal search for the defect's structures."]}}